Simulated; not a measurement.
{"material": "amorphous Zn₄₁In₂₈Sn₂₄W₇ oxide", "nominal_atomic_percent": {"In": 11.11, "O": 60.32, "Sn": 9.52, "W": 2.78, "Zn": 16.27}, "how_its_cells_were_made": "The learned potential PET-MAD-S 1.6 cooled 6 melts of about 99 atoms (starting temperature 3100 to 3600 K) at 73 to 200 K/ps, with its pressure corrected to DFT's, to 45% of their starting temperature, and then to 300 K in a few ps. VASP, in r²SCAN+rVV10 without spin, then relaxed each glass's atoms and volume at 0 K. Springs kept the hot anions from pairing. So fast a quench leaves more disorder than a real glass has, and the composition may really crystallise or unmix.", "cells": 6, "density": {"method": "The volume that VASP's r²SCAN+rVV10 gave after the learned potential's quench.", "known_error": "It was 4% from the measured density (root mean square) in 45 oxide glasses and dense films.", "g_per_cm3": 6.4}, "thermal_conductivity": {"method": "Calculated by the harmonic theory of Allen and Feldman, in r²SCAN+rVV10 without spin, by our plane-wave PAW DFT code. That relaxed each cell's atoms again at its volume, to 0.003 eV/Å, and found its force constants by perturbation theory, at 500 eV and Γ. They were interpolated to 4×4×4 wavevectors, with the long-ranged forces of the Born charges. A mode's diffusivity sums its couplings to the others by the heat flux, and we gave that sum's delta function a Gaussian's standard deviation of 0.96 to 1 meV, which is four spacings of the lower half of the modes. The modes have Bose–Einstein statistics, and the structure is frozen at every temperature. Anharmonicity, the long free paths of sound waves, any electrons' heat and a film's interfaces are left out.", "known_error": "It usually reads low, and it failed its check on films. For about 55 bulk oxide glasses at room temperature, it gave a median 0.8 of the measured value, and 0.65 to 1.1 for eight in ten. About a quarter of those were measured as diffusivities, which we multiplied by our own heat capacities. For 19 oxide and nitride films the median was 0.8 too, but that range was 0.5 to 1.6, and it predicted the changes between one laboratory's films no better than assuming none. In–Zn and In–Ga–Zn oxides read 0.45 to 0.75, and no oxide of Hf or Zr could be checked. Other temperatures are nearly unchecked, and the cold values can be much lower still, as Si₃N₄'s was at 100 K.", "numerical_tests": "In tests on three to fourteen oxide cells each, other k-points, a higher cutoff or HSE06 moved the value at 300 K by under 2%. Twice the atoms moved Al₂O₃'s by 2%, and SiO₂'s by −1 ± 8%. VASP's force constants, with our own sum, agreed within 3% in two cells.", "cautions": ["Some of these results are doubtful; see the notes after them."], "at_300_k_w_per_m_k": 0.717, "its_standard_error_over_the_cells": 0.02, "by_cell_at_300_k_w_per_m_k": {"1": 0.693, "2": 0.714, "3": 0.714, "4": 0.786, "5": 0.736, "6": 0.658}, "thermal_diffusivity_at_300_k_mm2_per_s": 0.285, "by_temperature_w_per_m_k": {"100 K": 0.415, "150 K": 0.537, "200 K": 0.621, "250 K": 0.678, "300 K": 0.717, "400 K": 0.765, "500 K": 0.791, "600 K": 0.806}, "notes_on_the_results": {"cautions": ["In cell 5, some interpolated modes away from Γ are imaginary, and are left out."]}}, "minimum_thermal_conductivity": {"method": "Cahill and Pohl's formula, for comparison, with the speeds of sound from Voigt's averages of VASP's r²SCAN+rVV10 elastic constants. For those a learned potential proposed how the ions follow a strain.", "known_error": "For about 75 oxides and nitrides, the value at 300 K was a median 1.0 times the measured one, and 0.7 to 1.6 for eight in ten. Such cells' Young's moduli average about a fifth under the measured ones, so the speeds are probably a tenth low.", "longitudinal_and_transverse_speeds_km_per_s": [4.59, 2.26], "at_300_k_w_per_m_k": 0.84, "at_high_temperature_w_per_m_k": 0.92}, "thermodynamics": {"method": "Our harmonic sums over the same r²SCAN+rVV10 modes of our DFT code, at constant volume.", "known_error": "They weren't checked against measurements. They leave out anharmonicity, expansion, the glass transition and the configurational entropy.", "heat_capacity_j_per_g_k": {"100 K": 0.182, "150 K": 0.259, "200 K": 0.318, "250 K": 0.362, "300 K": 0.393, "400 K": 0.433, "500 K": 0.455, "600 K": 0.469}, "vibrational_entropy_at_300_k_j_per_k_and_mole_of_atoms": 22.3, "zero_point_energy_mev_per_atom": 63.0}, "vibrations": {"method": "Our sums over the same harmonic r²SCAN+rVV10 modes and Allen–Feldman diffusivities of our DFT code, with the cells pooled. A participation ratio is 1 where all atoms share a mode's energy equally.", "known_error": "They weren't checked against measurements. In four cells of various glasses, VASP's wavenumbers agreed within about 5 cm⁻¹ (root mean square). So small a cell describes the lowest band poorly, and overstates a localised mode's participation ratio.", "columns": ["per cent of the modes", "their mean diffusivity in mm²/s", "per cent of the conductivity at 300 K", "their mean participation ratio at Γ", "per cent of the infrared intensity at Γ, by the Born charges of every cell"], "by_wavenumber_per_cm": {"0 to 50": [2.5, 0.681, 7.7, 0.2, 0.3], "50 to 100": [9.9, 0.415, 18.4, 0.29, 1.4], "100 to 150": [11.9, 0.355, 18.4, 0.33, 2.6], "150 to 200": [10.1, 0.328, 14.1, 0.37, 4.3], "200 to 250": [8.4, 0.278, 9.5, 0.38, 4.8], "250 to 300": [7.4, 0.199, 5.7, 0.35, 6.2], "300 to 350": [6.2, 0.195, 4.5, 0.29, 10.7], "350 to 400": [6.1, 0.202, 4.3, 0.25, 10.5], "400 to 450": [6.1, 0.202, 3.9, 0.24, 11.6], "450 to 500": [5.8, 0.228, 3.9, 0.22, 11.6], "500 to 550": [5.9, 0.215, 3.4, 0.21, 9.6], "550 to 600": [5.7, 0.194, 2.7, 0.19, 7.1], "600 to 650": [5.0, 0.159, 1.8, 0.16, 5.2], "650 to 700": [3.5, 0.129, 0.9, 0.11, 4.4], "700 to 750": [2.6, 0.09, 0.4, 0.08, 2.8], "750 to 800": [1.0, 0.088, 0.1, 0.05, 2.1], "800 to 850": [0.9, 0.073, 0.1, 0.05, 2.9], "850 to 900": [0.2, 0.064, 0.0, 0.03, 0.9], "900 to 950": [0.7, 0.016, 0.0, 0.04, 0.9], "950 to 1000": [0.2, 0.004, 0.0, 0.02, 0.2]}}, "dielectric_response": {"method": "Perturbation theory in r²SCAN+rVV10 by our DFT code, on a shifted 2×2×2 mesh, with the ions' part from the harmonic modes at Γ. One soft mode can dominate that part in a cell, so these are medians over every cell.", "known_error": "These weren't themselves checked against measurements. In 356 oxide cells both constants were a median 2% above those of a method in VASP, whose static constant erred by about 25% against measured oxides. That one was 1.6 to 1.8 times too high for five of nine films with much La or Zr, and only 0.4 to 0.6 of the four highest measured constants, those of Nb₂O₅, SrTa₂O₆, LaLuO₃ and a bismuth borate.", "electronic_dielectric_constant": 4.28, "static_dielectric_constant": 16.2, "mean_born_charges_e": {"In": 3.3, "O": -2.07, "Sn": 3.98, "W": 5.41, "Zn": 2.18}}, "notes_on_the_results": {"remarks": ["1 of the 6 melts showed Bragg peaks at first, and ended amorphous only when cooled again, faster."]}, "run_times": ["r²SCAN+rVV10 relaxation, perturbation theory with a field and Allen–Feldman sums in our DFT code, 6 runs (96 to 101 atoms): 605 to 774 s each on 16 vCPUs (AMD EPYC)."]}